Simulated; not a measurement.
{"formula": "TmPt2", "space_group": "Fd-3m", "property": "plasma frequency and Fermi velocity", "method": {"name": "r²SCAN", "program": "Our DFT code and BoltzTraP2 26.3.1", "known_error": "In our tests on 28 metals, its plasma frequencies missed the measured ones by 13% in the median and were mostly too high, most of all in the magnets Fe and FeSn, at 1.7 and 2.6 times the measured."}, "notes": ["BoltzTraP2 interpolated the bands from 72 irreducible k-points. The sums over the Fermi surface are at 300 K, without spin–orbit coupling. The plasma frequency is Drude's, unscreened. All electrons are taken to have one mean free path λ, which isn't calculated. Correlations that make electrons heavier are left out.", "The remaining notes are on the crystal's structure and ground state.", "Tm is calculated as trivalent, with its 4f electrons held in the core, so their moment and levels are left out. Its PAW file is pslibrary's, regenerated with an added f projector that was set by agreement with VASP.", "The ground state's values with spin–orbit coupling are our DFT code's without it, plus the changes that VASP finds in r²SCAN, since our DFT code can't add it with our PAW files that hold 4f electrons in the core."], "structure": {"origin_choice": 2, "cell": {"a": 7.585}, "sites": [["Tm", "8a", 0.125, 0.125, 0.125], ["Pt", "16d", 0.5, 0.5, 0.5]], "relaxed_in": "r²SCAN", "starting_structure": "a measured one from the Crystallography Open Database"}, "values": {"plasma_frequency_eV": 3.97, "rms_fermi_velocity_1e5_m_per_s": 4.5, "resistivity_times_mean_free_path_1e-16_ohm_m2": 15.1}, "ground_state": {"method": "r²SCAN", "program": "our DFT code", "energy_above_hull_meV_per_atom": 76, "magnetic_order_without_4f_moments": "none"}, "notes_on_the_results": {"notes": ["On their own k-mesh, these sums have 0.54 states per eV and atom at the Fermi level."]}, "run_times": {"this_property": ["Our DFT code, r²SCAN single point with band energies, 3 runs (6 atoms, 432 k-points): from 7 s (bands at 35 k-points) to 26 s (bands at 320 k-points) on 4 vCPUs (AMD EPYC), summing to 42 s.", "BoltzTraP2, band interpolation and Boltzmann transport, 2 runs (6 atoms, 4 bands): 4 s (72 irreducible k-points) and 5 s (35 irreducible k-points) on 4 vCPUs (Intel Xeon).", "Together these used 3.4 vCPU-minutes."]}}